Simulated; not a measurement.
{"material": "amorphous Zn₆₈In₃₂ oxide", "nominal_atomic_percent": {"In": 14.81, "O": 53.7, "Zn": 31.48}, "how_its_cells_were_made": "The learned potential PET-MAD-S 1.6 cooled 6 melts of about 99 atoms (starting temperature 2700 to 3300 K) at 59 to 73 K/ps, with its pressure corrected to DFT's, to 45% of their starting temperature, and then to 300 K in a few ps. VASP, in r²SCAN+rVV10 without spin, then relaxed each glass's atoms and volume at 0 K. Springs kept the hot anions from pairing. So fast a quench leaves more disorder than a real glass has, and the composition may really crystallise or unmix.", "cells": 6, "density": {"method": "The volume that VASP's r²SCAN+rVV10 gave after the learned potential's quench.", "known_error": "It was 4% from the measured density (root mean square) in 45 oxide glasses and dense films.", "g_per_cm3": 6.11}, "thermal_conductivity": {"method": "Calculated by the harmonic theory of Allen and Feldman, in r²SCAN+rVV10 without spin, by our plane-wave PAW DFT code. That relaxed each cell's atoms again at its volume, to 0.003 eV/Å, and found its force constants by perturbation theory, at 500 eV and Γ. They were interpolated to 4×4×4 wavevectors, with the long-ranged forces of the Born charges. A mode's diffusivity sums its couplings to the others by the heat flux, and we gave that sum's delta function a Gaussian's standard deviation of 0.9 to 0.96 meV, which is four spacings of the lower half of the modes. The modes have Bose–Einstein statistics, and the structure is frozen at every temperature. Anharmonicity, the long free paths of sound waves, any electrons' heat and a film's interfaces are left out.", "known_error": "It usually reads low, and it failed its check on films. For about 55 bulk oxide glasses at room temperature, it gave a median 0.8 of the measured value, and 0.65 to 1.1 for eight in ten. About a quarter of those were measured as diffusivities, which we multiplied by our own heat capacities. For 19 oxide and nitride films the median was 0.8 too, but that range was 0.5 to 1.6, and it predicted the changes between one laboratory's films no better than assuming none. In–Zn and In–Ga–Zn oxides read 0.45 to 0.75, and no oxide of Hf or Zr could be checked. Other temperatures are nearly unchecked, and the cold values can be much lower still, as Si₃N₄'s was at 100 K.", "numerical_tests": "In tests on three to fourteen oxide cells each, other k-points, a higher cutoff or HSE06 moved the value at 300 K by under 2%. Twice the atoms moved Al₂O₃'s by 2%, and SiO₂'s by −1 ± 8%. VASP's force constants, with our own sum, agreed within 3% in two cells.", "cautions": ["Some of these results are doubtful; see the notes after them."], "at_300_k_w_per_m_k": 0.791, "its_standard_error_over_the_cells": 0.02, "by_cell_at_300_k_w_per_m_k": {"1": 0.786, "2": 0.836, "3": 0.77, "4": 0.756, "5": 0.745, "6": 0.855}, "thermal_diffusivity_at_300_k_mm2_per_s": 0.297, "by_temperature_w_per_m_k": {"100 K": 0.471, "150 K": 0.604, "200 K": 0.692, "250 K": 0.751, "300 K": 0.791, "400 K": 0.839, "500 K": 0.864, "600 K": 0.878}, "notes_on_the_results": {"cautions": ["In cell 4, the Bragg reflections are near or over our limit for a glass, so there may be some crystalline order.", "In cell 3, some interpolated modes away from Γ are imaginary, and are left out."]}}, "minimum_thermal_conductivity": {"method": "Cahill and Pohl's formula, for comparison, with the speeds of sound from Voigt's averages of VASP's r²SCAN+rVV10 elastic constants. For those a learned potential proposed how the ions follow a strain.", "known_error": "For about 75 oxides and nitrides, the value at 300 K was a median 1.0 times the measured one, and 0.7 to 1.6 for eight in ten. Such cells' Young's moduli average about a fifth under the measured ones, so the speeds are probably a tenth low.", "longitudinal_and_transverse_speeds_km_per_s": [4.98, 2.42], "at_300_k_w_per_m_k": 0.91, "at_high_temperature_w_per_m_k": 1.0}, "thermodynamics": {"method": "Our harmonic sums over the same r²SCAN+rVV10 modes of our DFT code, at constant volume.", "known_error": "They weren't checked against measurements. They leave out anharmonicity, expansion, the glass transition and the configurational entropy.", "heat_capacity_j_per_g_k": {"100 K": 0.207, "150 K": 0.294, "200 K": 0.358, "250 K": 0.404, "300 K": 0.436, "400 K": 0.475, "500 K": 0.496, "600 K": 0.509}, "vibrational_entropy_at_300_k_j_per_k_and_mole_of_atoms": 23.5, "zero_point_energy_mev_per_atom": 57.6}, "vibrations": {"method": "Our sums over the same harmonic r²SCAN+rVV10 modes and Allen–Feldman diffusivities of our DFT code, with the cells pooled. A participation ratio is 1 where all atoms share a mode's energy equally.", "known_error": "They weren't checked against measurements. In four cells of various glasses, VASP's wavenumbers agreed within about 5 cm⁻¹ (root mean square). So small a cell describes the lowest band poorly, and overstates a localised mode's participation ratio.", "columns": ["per cent of the modes", "their mean diffusivity in mm²/s", "per cent of the conductivity at 300 K", "their mean participation ratio at Γ", "per cent of the infrared intensity at Γ, by the Born charges of every cell"], "by_wavenumber_per_cm": {"0 to 50": [2.1, 0.765, 6.7, 0.18, 0.3], "50 to 100": [11.2, 0.425, 19.7, 0.32, 1.3], "100 to 150": [14.2, 0.382, 21.9, 0.34, 1.8], "150 to 200": [9.7, 0.368, 14.0, 0.38, 2.7], "200 to 250": [8.5, 0.261, 8.4, 0.37, 5.3], "250 to 300": [6.5, 0.147, 3.5, 0.29, 8.7], "300 to 350": [6.1, 0.188, 3.9, 0.23, 15.8], "350 to 400": [6.5, 0.222, 4.6, 0.24, 19.5], "400 to 450": [7.0, 0.237, 4.9, 0.26, 19.4], "450 to 500": [7.5, 0.228, 4.7, 0.27, 11.3], "500 to 550": [7.4, 0.213, 4.0, 0.25, 6.3], "550 to 600": [6.4, 0.168, 2.5, 0.21, 4.0], "600 to 650": [5.2, 0.1, 1.1, 0.12, 2.5], "650 to 700": [1.6, 0.044, 0.1, 0.05, 1.0], "700 to 750": [0.1, 0.005, 0.0, 0.02, 0.1]}}, "dielectric_response": {"method": "Perturbation theory in r²SCAN+rVV10 by our DFT code, on a shifted 2×2×2 mesh, with the ions' part from the harmonic modes at Γ. One soft mode can dominate that part in a cell, so these are medians over every cell.", "known_error": "These weren't themselves checked against measurements. In 356 oxide cells both constants were a median 2% above those of a method in VASP, whose static constant erred by about 25% against measured oxides. That one was 1.6 to 1.8 times too high for five of nine films with much La or Zr, and only 0.4 to 0.6 of the four highest measured constants, those of Nb₂O₅, SrTa₂O₆, LaLuO₃ and a bismuth borate.", "electronic_dielectric_constant": 4.5, "static_dielectric_constant": 15.0, "mean_born_charges_e": {"In": 3.17, "O": -2.11, "Zn": 2.11}}, "run_times": ["r²SCAN+rVV10 relaxation, perturbation theory with a field and Allen–Feldman sums in our DFT code, 6 runs (95 to 104 atoms): 662 to 826 s each on 16 vCPUs (AMD EPYC)."]}